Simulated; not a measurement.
{"formula": "RbTeSe", "space_group": "C2", "property": "Bader charges", "method": {"name": "r²SCAN+rVV10, with Bader's analysis of the density", "program": "our DFT code", "known_error": "In our tests on over 100 crystals, our DFT code's and VASP's mean charges of an element differed by 0.01 e in the median, and by about 0.3 e at most, in perchlorates, where our DFT code's match a calculation with all the electrons."}, "notes": ["A Bader charge is not an oxidation state: in a salt it's usually smaller, and in an alloy it also counts how the atoms share the space.", "Our own script averages the atoms' charges, and gives any maximum of the density on a bond between two like atoms of a non-metal or metalloid to those atoms.", "The values leave out spin–orbit coupling.", "The remaining notes are on the crystal's structure and ground state.", "Without spin–orbit coupling, a narrow gap in r²SCAN+rVV10 of a compound of Sb, Te, Hg or Tl can be too wide as well as too narrow."], "values": {"mean_charges_e": {"Rb": 0.81, "Te": -0.01, "Se": -0.79}, "mean_basin_volumes_Å3": {"Rb": 30.3, "Te": 43.9, "Se": 40.8}}, "structure": {"cell": {"a": 8.397, "b": 7.547, "c": 7.651, "beta": 106.96}, "sites": [["Rb", "2a", 0, 0, 0], ["Rb", "2b", 0, 0.157, 0.5], ["Te", "4c", 0.0613, 0.5259, 0.1898], ["Se", "4c", 0.2131, 0.7881, 0.7191]], "relaxed_in": "r²SCAN+rVV10", "starting_structure": "a calculated one from the Alexandria database"}, "ground_state": {"method": "r²SCAN+rVV10", "program": "our DFT code", "energy_above_hull_meV_per_atom": 73, "magnetic_order": "none"}, "notes_on_the_results": {"notes": ["The remaining notes are on the crystal's structure and ground state.", "The crystal's relaxation began in space group P1 with 6 atoms in the primitive cell, and ended within 0.03 Å of the higher symmetry of space group C2."]}, "run_times": {"this_property": ["Our DFT code, r²SCAN+rVV10 single point with Bader charges (6 atoms, 196 k-points): 25 s on 16 vCPUs (Intel Xeon)."]}}